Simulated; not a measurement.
{"material": "amorphous SiO₂/largely crystalline HfO₂ with an oxide layer of 75% Mo and 25% V", "family": "dipole layers between amorphous silica and largely crystalline hafnia", "design": {"dopant": "V", "codopant": "Mo", "share": 75}, "added_cations_1e14_per_cm2": {"Mo": 5.44, "V": 1.81}, "method": "Learned potentials made this structure. NEP89 quenched the two films, and PET-MAD relaxed them, and then, with every mass set to 25 u, melted the middle of the stack at 5000 K, held it at 3200 K for 4.5 ps, cooled it to 1400 K in 9 ps and then to 100 K, and relaxed it. r²SCAN at 500 eV (PAW, Γ point, dipole correction) then relaxed it for up to 12 steps, towards 0.12 eV/Å. Atoms tagged 0 stayed where the potentials put them, and those tagged 2 moved as one body. The undoped stacks' and crystalline oxides' values were calculated beforehand in the DFT code, with the same PAW files. A threshold shift is the vacuum step of a blank, which is the same stack with a layer of HfO₂, less this stack's.", "check_against_measurements": "This method missed its check: for six elements, differences between mean shifts were 0.32 V off, where 0.25 was allowed and predicting no change gives 0.44. That supports a large change's direction, and not its size. The other quantities are unchecked. No measured shift was compared for Mo. No measured shift was compared for V.", "limits": "There is no silicon channel, gate metal or fixed charge, and the layer was put at the interface by hand. The potentials have no explicit long-range electrostatics. PET-MAD's energies favour large dipoles more than r²SCAN's do, so it probably exaggerates differences between layers. The slab's free faces can set its gap. The melt's height is fixed by an assumed volume for each oxide, which the added thickness mostly repeats.", "note": "This is one small glass. Its step scatters from glass to glass by 0.6 to 1.2 V, depending on the layer, so only the mean of many is a prediction. A state's shares are as the DFT code divides it among the atoms, and another division would give other shares.", "zero_of_the_shifts": "The blank only adds HfO₂ to HfO₂, which should shift nothing, yet its vacuum step lies 0.26 ± 0.05 V from that of the stack with no layer, for an unknown cause. So the zero of these shifts is unsure by about that much, and those from the blank were mostly more negative than the measured ones. This layer's mean shift is negative from the blank and positive from the stack with no layer, so the calculation doesn't show which way it moves a threshold.", "threshold_shift_of_all_cells_V": {"mean": -0.216, "standard_error": 0.086, "cells": 121, "mean_from_the_stack_with_no_layer": 0.033}, "r2SCAN": {"vacuum_step_hafnia_less_silica_eV": -1.875, "slab_gap_eV": 2.233, "highest_filled_state_shares": {"O": 0.97, "Si": 0.0, "Hf": 0.0, "Mo": 0.03, "V": 0.0}, "lowest_empty_state_shares": {"O": 0.35, "Si": 0.0, "Hf": 0.05, "Mo": 0.51, "V": 0.09}, "threshold_shift_V": 0.849, "largest_force_left_eV_per_angstrom": 0.12, "dopants": {"Mo": {"effective_coordination_number": 3.97, "oxygen_bond_angstrom": 1.792, "share_of_its_oxygens_on_Si": 0.0, "share_of_its_oxygens_on_Hf": 0.56}, "V": {"effective_coordination_number": 4.13, "oxygen_bond_angstrom": 1.736, "share_of_its_oxygens_on_Si": 0.22, "share_of_its_oxygens_on_Hf": 0.56}}, "Si_O_Si_bridges": 47, "oxygens_on_one_Si": 2, "O_O_bonds": 0}, "structure_from_the_learned_potentials": {"cell_angstrom": [10.5, 10.5, 31.0], "elements": "O Si O Si O O O O O O Si O Si O O O O Si O Si O O O Si O O Si O O O O Si Si Si O O Si O Si O O O O O O O Si Si Si O Si O Si Si O Si O O O O Si O Si Si O O O O O O Si O O Hf O O O O O O O Hf O O Hf O O Hf Hf Hf Hf O O O O O Hf O O O O O Hf O Hf Hf Hf O Hf O Hf Hf O O O Hf O Hf Hf O O O O Hf O O O O O O Hf O O Hf O O Hf O O Hf Hf O O O O O O O O Mo O V O O Mo Mo O O O O Mo O V O Mo O O O O O O O O O Mo", "tags": "1000110001011011010110111001100111110001110011100010011110000100000001001121121222111222111222112121122121211221121121122122122221122211211222111111111111111111111111111111111", "positions_angstrom": [[1.084, 3.235, 10.449], [8.499, 0.38, 6.66], [6.005, 5.307, 8.252], [9.253, 5.872, 7.195], [6.541, 1.919, 12.272], [6.877, 3.717, 10.25], [2.183, 1.842, 8.44], [8.112, 10.235, 8.103], [0.698, 2.908, 6.52], [6.122, 9.04, 9.522], [9.8, 2.844, 7.367], [9.246, 5.574, 11.001], [0.982, 1.908, 9.52], [5.594, 0.103, 7.633], [2.843, 3.629, 12.278], [8.955, 0.976, 11.661], [1.512, 9.627, 8.109], [6.42, 8.515, 11.017], [10.091, 1.973, 8.704], [9.096, 6.978, 10.192], [4.331, 4.01, 9.967], [7.318, 10.379, 5.648], [6.868, 0.978, 9.961], [3.99, 4.478, 11.497], [6.933, 9.759, 11.947], [7.854, 5.862, 6.362], [1.434, 7.113, 6.345], [0.258, 9.819, 12.629], [2.945, 8.3, 9.996], [1.994, 0.681, 6.08], [9.397, 4.352, 7.733], [0.632, 8.296, 12.292], [0.037, 0.715, 11.902], [1.266, 3.326, 12.069], [8.934, 5.784, 13.917], [4.992, 7.978, 11.557], [5.011, 2.874, 6.445], [5.503, 6.865, 6.144], [4.252, 7.87, 6.152], [7.664, 7.506, 10.764], [2.228, 8.052, 12.304], [0.852, 0.627, 10.488], [9.069, 6.907, 8.458], [4.816, 9.271, 5.436], [10.333, 7.855, 10.899], [3.418, 5.976, 11.368], [6.708, 3.485, 11.872], [2.5, 8.381, 8.501], [2.096, 2.129, 6.836], [8.59, 2.023, 6.637], [3.44, 7.58, 11.345], [5.71, 4.23, 5.864], [5.738, 3.947, 9.128], [9.276, 4.975, 12.526], [8.098, 3.882, 12.564], [7.357, 0.76, 11.501], [0.306, 4.459, 12.702], [1.685, 7.072, 7.965], [0.053, 6.23, 6.227], [9.991, 10.393, 6.354], [1.025, 9.971, 6.579], [5.388, 4.322, 12.328], [6.66, 10.376, 8.815], [6.28, 5.552, 6.651], [3.852, 8.416, 7.619], [5.303, 1.534, 5.563], [3.381, 3.003, 6.411], [5.571, 2.79, 7.989], [1.128, 8.597, 5.75], [0.748, 1.926, 12.716], [5.718, 0.02, 6.01], [2.946, 6.941, 5.66], [1.16, 0.239, 21.953], [6.494, 1.37, 21.423], [6.386, 9.279, 23.744], [6.058, 3.162, 20.637], [7.257, 0.706, 19.563], [6.384, 4.033, 23.745], [9.895, 5.045, 20.067], [8.137, 3.706, 25.556], [8.136, 8.958, 25.557], [4.634, 5.147, 24.039], [0.228, 7.568, 13.702], [2.17, 0.67, 19.704], [9.762, 1.465, 21.47], [9.885, 9.281, 23.74], [1.143, 1.264, 25.504], [8.135, 10.396, 24.03], [1.137, 9.38, 20.36], [2.713, 1.641, 21.405], [1.055, 7.478, 18.04], [9.888, 1.306, 23.549], [4.637, 1.264, 25.503], [2.882, 4.034, 23.746], [6.409, 7.423, 13.66], [9.967, 0.037, 19.94], [4.637, 10.394, 24.031], [4.568, 0.799, 21.68], [1.133, 3.704, 25.564], [8.107, 0.019, 21.84], [6.436, 8.244, 19.565], [6.386, 6.557, 23.554], [2.885, 7.81, 25.135], [4.646, 5.396, 21.878], [2.885, 2.558, 25.131], [0.932, 0.974, 18.024], [9.886, 2.56, 25.132], [4.046, 8.772, 14.121], [8.274, 9.326, 19.893], [1.131, 8.958, 25.558], [1.135, 5.145, 24.038], [7.99, 4.059, 20.441], [9.172, 2.485, 19.784], [2.888, 1.311, 23.543], [0.847, 2.764, 21.464], [9.921, 6.717, 21.447], [4.631, 3.704, 25.559], [6.172, 6.926, 21.438], [3.064, 6.963, 21.367], [9.888, 4.029, 23.744], [8.128, 1.268, 25.501], [8.194, 5.415, 21.946], [1.142, 6.517, 25.507], [1.134, 10.397, 24.03], [8.155, 7.874, 21.361], [2.89, 6.56, 23.551], [2.884, 9.285, 23.749], [9.885, 6.556, 23.554], [8.137, 6.516, 25.509], [1.871, 5.543, 19.12], [4.708, 4.388, 19.787], [6.384, 1.307, 23.545], [4.637, 8.954, 25.557], [6.386, 7.808, 25.136], [4.597, 8.087, 21.86], [2.39, 8.015, 19.632], [9.886, 7.813, 25.133], [10.131, 7.893, 19.666], [2.699, 4.258, 16.134], [6.383, 2.559, 25.129], [8.137, 5.146, 24.036], [4.636, 6.514, 25.513], [2.236, 1.458, 16.708], [6.626, 5.538, 19.858], [4.507, 6.12, 14.926], [4.871, 2.254, 15.684], [8.124, 2.641, 21.949], [8.525, 8.155, 15.289], [4.466, 6.512, 19.752], [3.663, 5.609, 16.397], [7.528, 3.447, 18.286], [8.14, 1.919, 18.312], [1.116, 7.984, 21.828], [9.631, 1.629, 17.453], [1.126, 4.231, 20.074], [4.072, 1.689, 17.069], [4.638, 0.137, 17.472], [10.428, 6.753, 16.483], [6.357, 9.59, 15.332], [4.924, 5.221, 17.722], [5.974, 6.952, 18.308], [1.231, 5.428, 21.785], [9.648, 7.032, 14.948], [4.327, 2.826, 18.496], [5.371, 8.033, 14.838], [5.191, 7.761, 16.913], [8.386, 9.315, 17.796], [1.031, 3.006, 18.83], [7.438, 6.51, 17.604], [0.967, 9.442, 17.946], [2.61, 6.975, 16.845], [3.012, 3.567, 20.649], [7.199, 1.114, 16.947], [9.09, 0.173, 15.204], [7.875, 10.092, 16.215]]}, "structure_after_r2SCAN": {"cell_angstrom": [10.5, 10.5, 31.0], "elements": "O Si O Si O O O O O O Si O Si O O O O Si O Si O O O Si O O Si O O O O Si Si Si O O Si O Si O O O O O O O Si Si Si O Si O Si Si O Si O O O O Si O Si Si O O O O O O Si O O Hf O O O O O O O Hf O O Hf O O Hf Hf Hf Hf O O O O O Hf O O O O O Hf O Hf Hf Hf O Hf O Hf Hf O O O Hf O Hf Hf O O O O Hf O O O O O O Hf O O Hf O O Hf O O Hf Hf O O O O O O O O Mo O V O O Mo Mo O O O O Mo O V O Mo O O O O O O O O O Mo", "tags": "1000110001011011010110111001100111110001110011100010011110000100000001001121121222111222111222112121122121211221121121122122122221122211211222111111111111111111111111111111111", "positions_angstrom": [[1.096, 3.21, 10.455], [8.499, 0.38, 6.66], [6.005, 5.307, 8.252], [9.253, 5.872, 7.195], [6.562, 1.926, 12.265], [6.889, 3.72, 10.238], [2.183, 1.842, 8.44], [8.112, 10.235, 8.103], [0.698, 2.908, 6.52], [6.147, 9.029, 9.506], [9.8, 2.844, 7.367], [9.299, 5.61, 11.026], [0.981, 1.895, 9.514], [5.594, 0.103, 7.633], [2.876, 3.57, 12.279], [8.959, 0.94, 11.668], [1.512, 9.627, 8.109], [6.46, 8.496, 10.995], [10.091, 1.973, 8.704], [9.16, 6.994, 10.173], [4.336, 4.005, 9.972], [7.318, 10.379, 5.648], [6.867, 0.987, 9.951], [3.999, 4.457, 11.504], [6.896, 9.771, 11.924], [7.854, 5.862, 6.362], [1.434, 7.113, 6.345], [0.287, 9.791, 12.613], [2.95, 8.269, 9.992], [1.994, 0.681, 6.08], [9.397, 4.352, 7.733], [0.71, 8.296, 12.226], [0.044, 0.691, 11.893], [1.295, 3.286, 12.068], [9.0, 5.716, 13.949], [5.046, 7.867, 11.469], [5.011, 2.874, 6.445], [5.503, 6.865, 6.144], [4.252, 7.87, 6.152], [7.758, 7.561, 10.75], [2.311, 8.089, 12.309], [0.851, 0.61, 10.478], [9.069, 6.907, 8.458], [4.816, 9.271, 5.436], [10.435, 7.858, 10.829], [3.382, 5.94, 11.398], [6.727, 3.489, 11.858], [2.5, 8.381, 8.501], [2.096, 2.129, 6.836], [8.59, 2.023, 6.637], [3.476, 7.542, 11.321], [5.71, 4.23, 5.864], [5.738, 3.947, 9.128], [9.322, 4.951, 12.517], [8.123, 3.887, 12.534], [7.358, 0.76, 11.484], [0.346, 4.429, 12.698], [1.685, 7.072, 7.965], [0.053, 6.23, 6.227], [9.991, 10.393, 6.354], [1.025, 9.971, 6.579], [5.41, 4.327, 12.318], [6.66, 10.376, 8.815], [6.28, 5.552, 6.651], [3.852, 8.416, 7.619], [5.303, 1.534, 5.563], [3.381, 3.003, 6.411], [5.571, 2.79, 7.989], [1.128, 8.597, 5.75], [0.761, 1.893, 12.718], [5.718, 0.02, 6.01], [2.946, 6.941, 5.66], [1.324, 0.35, 21.724], [6.646, 1.456, 21.185], [6.535, 9.39, 23.515], [6.216, 3.236, 20.392], [7.474, 0.815, 19.332], [6.533, 4.143, 23.516], [10.054, 5.134, 19.826], [8.286, 3.817, 25.327], [8.285, 9.068, 25.328], [4.783, 5.258, 23.81], [0.282, 7.492, 13.588], [2.341, 0.782, 19.474], [9.923, 1.54, 21.241], [10.034, 9.391, 23.511], [1.292, 1.375, 25.274], [8.284, 10.506, 23.801], [1.314, 9.477, 20.144], [2.886, 1.741, 21.179], [1.289, 7.554, 17.862], [10.037, 1.417, 23.32], [4.786, 1.375, 25.274], [3.031, 4.144, 23.517], [6.674, 7.515, 13.42], [10.128, 0.107, 19.736], [4.785, 10.505, 23.802], [4.725, 0.879, 21.46], [1.282, 3.815, 25.335], [8.26, 0.109, 21.615], [6.591, 8.321, 19.348], [6.534, 6.667, 23.325], [3.034, 7.921, 24.906], [4.808, 5.48, 21.645], [3.034, 2.668, 24.902], [1.187, 1.055, 17.764], [10.034, 2.671, 24.902], [4.337, 8.903, 13.888], [8.452, 9.396, 19.69], [1.28, 9.068, 25.329], [1.284, 5.256, 23.809], [8.154, 4.132, 20.223], [9.402, 2.595, 19.573], [3.037, 1.421, 23.314], [1.011, 2.868, 21.225], [10.098, 6.8, 21.222], [4.78, 3.815, 25.33], [6.309, 7.006, 21.216], [3.206, 7.019, 21.119], [10.037, 4.14, 23.516], [8.277, 1.378, 25.272], [8.354, 5.492, 21.712], [1.29, 6.628, 25.278], [1.283, 10.507, 23.801], [8.322, 7.952, 21.137], [3.039, 6.671, 23.322], [3.033, 9.396, 23.52], [10.034, 6.667, 23.325], [8.286, 6.627, 25.28], [2.053, 5.674, 19.02], [4.866, 4.459, 19.541], [6.532, 1.418, 23.316], [4.785, 9.065, 25.328], [6.535, 7.919, 24.906], [4.735, 8.148, 21.626], [2.604, 8.149, 19.425], [10.034, 7.923, 24.904], [10.325, 7.97, 19.458], [2.982, 4.37, 15.824], [6.532, 2.67, 24.9], [8.286, 5.257, 23.807], [4.784, 6.624, 25.284], [2.519, 1.46, 16.45], [6.78, 5.605, 19.637], [4.731, 6.272, 14.653], [5.163, 2.295, 15.448], [8.274, 2.715, 21.713], [8.636, 8.134, 15.22], [4.629, 6.579, 19.498], [3.922, 5.727, 16.13], [7.727, 3.51, 18.062], [8.376, 2.0, 18.083], [1.28, 8.078, 21.608], [9.883, 1.753, 17.247], [1.254, 4.288, 19.852], [4.346, 1.741, 16.825], [4.964, 0.221, 17.276], [10.626, 6.752, 16.361], [6.634, 9.72, 15.06], [5.15, 5.302, 17.47], [6.211, 7.003, 18.104], [1.367, 5.515, 21.588], [9.758, 6.995, 14.879], [4.514, 2.907, 18.237], [5.652, 8.153, 14.605], [5.509, 7.803, 16.643], [8.563, 9.349, 17.623], [1.259, 3.133, 18.543], [7.722, 6.578, 17.505], [1.15, 9.522, 17.74], [2.844, 7.046, 16.658], [3.183, 3.643, 20.419], [7.483, 1.168, 16.723], [9.459, 0.144, 15.126], [8.14, 10.116, 16.027]]}, "run_times": ["melt and quench of 2 cells with the learned potential PET-MAD, 64 runs (175 atoms): 3,344 to 6,126 s each on 4 vCPUs (AMD EPYC, Intel Xeon).", "r²SCAN relaxation, 128 runs (175 atoms): 108 to 1,922 s each on 16 vCPUs (AMD EPYC, Intel Xeon).", "HSE06 single point, 3 runs (175 atoms): 608 to 1,364 s each on 16 vCPUs (AMD EPYC, Intel Xeon)."]}